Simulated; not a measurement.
{"formula": "HfMo2O8", "space_group": "P-3m1", "property": "one free layer's structure and bands, and the energy to peel it off the crystal", "method": {"name": "r²SCAN+rVV10, with HSE06 for the gap that is marked so", "program": "dft", "known_error": "In our tests its exfoliation energies lay within the wide scatter of measurements for three crystals and 35% under the one measurement for a fourth, the gaps of 11 monolayers were on average a fifth narrower than tunnelling spectra give on a substrate (which itself narrows them), and the ionisation energies of three dichalcogenides were within 0.15 eV of the usual values on a substrate, so that with the narrow gaps their affinities came out 0.4 to 0.6 eV too large, while wide-gap BN's ionisation energy was 1.5 eV too small. Those tests were all without HSE06."}, "notes": ["The layer's other figures leave out spin–orbit coupling.", "The shortest contact between the crystal's layers is O–O.", "The layer was relaxed with about 14 Å of vacuum between its images, keeping its symmetry, and wasn't tested for distortions or unstable vibrations. Its cell is converged to about 0.3% by its stress, with any steps made between relaxations in fixed cells.", "The space group and the ground state are the bulk crystal's, as are the sizes of the errors in the later notes, though their warnings about the method hold for the layer too.", "The remaining notes are on the crystal's structure and ground state.", "In a wide-gap oxide of Ti, V, Nb, Ta, Mo or W, the gap in r²SCAN+rVV10 is typically 0 to 15% below the measured edge of absorption, by our tests."], "caution": "Some of these results are doubtful; see the notes after them.", "values": {"exfoliation_energy_meV_per_Å2": 30.0, "exfoliation_energy_meV_per_atom": 82, "layer_band_gap_eV": 3.9, "layer_gap_is_direct": null, "layer_least_direct_gap_eV": 4.0, "layer_least_direct_gap_at": "Γ", "layer_band_gap_hse06_eV": 4.95, "layer_band_gap_with_spin_orbit_eV": 3.83, "layer_ionisation_energy_eV": 9.18, "layer_electron_affinity_eV": 5.27, "layer_magnetic_order": "none", "layer_thickness_between_outermost_nuclei_Å": 6.9, "layer_strain_when_freed_percent": -0.2, "layer_spacing_in_the_crystal_Å": 5.64, "shortest_contact_between_layers_Å": 3.12}, "structure": {"free_layer": {"layer_group_in_its_standard_setting": "p-3m1", "cell": {"a": 5.865, "b": 5.865, "gamma": 120.0}, "columns": ["element", "x", "y", "height_Å"], "atoms": [["Hf", 0.0, 0.0, 0.0], ["Mo", 0.3333, 0.6667, -1.774], ["Mo", 0.6667, 0.3333, 1.774], ["O", 0.3333, 0.6667, -3.451], ["O", 0.1665, 0.333, -1.18], ["O", 0.1665, 0.8335, -1.18], ["O", 0.667, 0.8335, -1.18], ["O", 0.333, 0.1665, 1.18], ["O", 0.8335, 0.1665, 1.18], ["O", 0.8335, 0.667, 1.18], ["O", 0.6667, 0.3333, 3.451]], "relaxed_in": "r²SCAN+rVV10"}, "bulk_crystal": {"cell": {"a": 5.878, "c": 5.637}, "sites": [["Hf", "1a", 0, 0, 0], ["Mo", "2d", "1/3", "2/3", 0.3065], ["O", "2d", "1/3", "2/3", 0.6082], ["O", "6i", 0.1669, 0.8331, 0.2066]], "relaxed_in": "r²SCAN+rVV10", "starting_structure": "a calculated one from the Open Quantum Materials Database"}}, "ground_state": {"method": "r²SCAN+rVV10", "program": "dft", "energy_above_hull_meV_per_atom": 27, "magnetic_order": "none"}, "notes_on_the_results": {"notes": ["The layer's gap comes out indirect, with its valence top at M and its conduction bottom at Γ, but by under 0.1 eV, too little for the method to settle.", "In HSE06, by the DFT code, at the same positions and without spin–orbit coupling, the layer's gap is 4.95 eV, direct or nearly so. The crystal's gap in HSE06 is 4.79 eV.", "In the DFT code's r²SCAN+rVV10, the layer's gap is 3.83 eV with spin–orbit coupling and 3.90 eV without.", "The remaining notes are on the crystal's structure and ground state.", "The crystal lies 27 meV per atom above another structure of this formula, one from the Materials Project in space group C2/c."]}, "run_times": {"this_property": ["r²SCAN+rVV10 single point, 5 runs (11 atoms): from 7 s to 11 s (both of those: 80 k-points) on 4 vCPUs (AMD EPYC), summing to 46 s.", "r²SCAN+rVV10 relaxation in a fixed cell, 3 runs (11 atoms, 16 k-points, cell with vacuum): from 15 s (6 steps) to 18 s (5 steps) on 4 vCPUs (AMD EPYC), summing to 48 s.", "r²SCAN+rVV10 single point with band energies, 4 runs (11 atoms, 16 k-points, cell with vacuum): from 7 s (bands at 26 k-points) to 9 s (bands at 33 k-points) on 16 vCPUs (AMD EPYC), summing to 32 s.", "HSE06 single point (11 atoms, 16 k-points, cell with vacuum): 14 s on 16 vCPUs (AMD EPYC).", "HSE06 single point with band energies (11 atoms, 48 k-points, bands at 1 k-point): 12 s on 16 vCPUs (AMD EPYC).", "r²SCAN+rVV10+SOC single point with band energies (11 atoms, 16 k-points, bands at 10 k-points, cell with vacuum): 11 s on 16 vCPUs (AMD EPYC).", "Together these used 25 vCPU-minutes."]}}